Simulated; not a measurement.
{"formula": "AgCu3S3", "space_group": "R-3", "property": "electric field gradients and quadrupole couplings", "method": {"name": "r²SCAN", "program": "dft", "known_error": "In our tests on 74 crystals, 83 quadrupole couplings of various elements lay typically 10% from the measured ones, and within 25% four times in five, though small ones can be far off."}, "notes": ["The gradients are for atoms at rest. Vzz is the tensor's principal value of largest size. A coupling is the size of eQVzz/h, for the isotope's tabulated quadrupole moment Q (Stone, IAEA, INDC(NDS)-0833, 2021)."], "caution": "Some of these results are doubtful; see the notes after them.", "values": {"sites": {"Ag": {"Vzz_1e21_V_per_m2": -0.92, "asymmetry": 0.0}, "Cu": {"Vzz_1e21_V_per_m2": -1.47, "asymmetry": 0.98, "isotope": "63Cu", "quadrupole_coupling_size_MHz": 7.82, "highest_NQR_line_MHz": 4.49}, "S": {"Vzz_1e21_V_per_m2": -3.21, "asymmetry": 0.4, "isotope": "33S", "quadrupole_coupling_size_MHz": 5.39, "highest_NQR_line_MHz": 2.77}}}, "structure": {"cell": {"a": 6.521, "c": 19.463}, "sites": [["Ag", "6c", 0, 0, 0.1656], ["Cu", "18f", 0.0011, 0.3351, 0.7084], ["S", "18f", 0.0015, 0.3324, 0.2536]], "relaxed_in": "r²SCAN", "starting_structure": "a calculated one from the Alexandria database"}, "ground_state": {"method": "r²SCAN", "program": "dft", "energy_above_hull_meV_per_atom": 66, "magnetic_order": "none"}, "notes_on_the_results": {"notes": ["At Cu, a coarser mesh of k-points changes the gradient by 5%.", "By Löwdin's projections, Cu's d orbitals hold 9.68 electrons, and dxy + dx²−y² − (dxz + dyz)/2 − dz² is −0.01, with z along the axis of Vzz. These counts move charge from anions to cations, so they compare only between sites with like neighbours, and to about 0.03 electron. A positive imbalance makes Vzz more positive, but uneven p orbitals, which aren't counted, often outweigh it.", "At Ag and S, a coarser mesh of k-points may change the gradient by up to a quarter, or by 0.04 × 10²¹ V/m² where it is small.", "Where the asymmetry is near 1, Vzz's sign and axis say little."]}, "run_times": {"this_property": ["r²SCAN single point with electric field gradients, 2 runs (14 atoms): 7 s (432 k-points) and 17 s (800 k-points) on 16 vCPUs.", "r²SCAN single point (14 atoms, 432 k-points): 22 s on 16 vCPUs (Intel Xeon).", "Together these used 12 vCPU-minutes."]}}